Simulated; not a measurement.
{"formula": "Sc8Se3S4", "space_group": "C2/m", "property": "band gap", "method": {"name": "HSE06, without phonons or spin–orbit coupling", "program": "dft", "known_error": "In our tests HSE06 closed several narrow gaps, of up to 0.3 eV, and an optical one of 0.75 eV. A zero can also be false where the real crystal has a lower symmetry."}, "notes": ["The calculation keeps the crystal's symmetry, so it could miss a gap that needs orbitals or charges to order, or atoms to pair."], "values": {"band_gap_eV": 0.0}, "structure": {"cell": {"a": 10.561, "b": 10.59, "c": 7.475, "beta": 135.01}, "sites": [["Sc", "4g", 0, 0.2639, 0], ["Sc", "4h", 0, 0.2592, 0.5], ["Sc", "4i", 0.266, 0, 0.0139], ["Sc", "4i", 0.2687, 0, 0.5204], ["Se", "2a", 0, 0, 0], ["Se", "4f", 0.25, 0.25, 0.5], ["S", "2b", 0, 0.5, 0], ["S", "2d", 0, 0.5, 0.5], ["S", "4e", 0.25, 0.25, 0]], "relaxed_in": "r²SCAN", "starting_structure": "a calculated one from the Alexandria database"}, "ground_state": {"method": "r²SCAN", "program": "dft", "energy_above_hull_meV_per_atom": 71, "band_gap_eV": 0.0, "magnetic_order": "none"}, "run_times": {"this_property": ["HSE06 single point with band energies (15 atoms, 60 k-points, bands at 14 k-points): 7.8 min on 16 vCPUs (AMD EPYC)."]}}